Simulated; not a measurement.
{"formula": "Pd17Se15", "space_group": "Pm-3m", "property": "band gap", "method": {"name": "HSE06, without phonons or spin–orbit coupling", "program": "dft", "known_error": "In our tests HSE06 closed several narrow gaps, of up to 0.3 eV, and an optical one of 0.75 eV. A zero can also be false where the real crystal has a lower symmetry."}, "notes": ["The calculation keeps the crystal's symmetry, so it could miss a gap that needs orbitals or charges to order, or atoms to pair."], "structure": {"cell": {"a": 10.695}, "sites": [["Pd", "1a", 0, 0, 0], ["Pd", "3c", 0, 0.5, 0.5], ["Pd", "6f", 0.2598, 0.5, 0.5], ["Pd", "24m", 0.1486, 0.1486, 0.3499], ["Se", "6e", 0.2414, 0, 0], ["Se", "12i", 0, 0.3306, 0.3306], ["Se", "12j", 0.5, 0.2699, 0.2699]], "relaxed_in": "r²SCAN", "starting_structure": "a measured one from the Crystallography Open Database"}, "values": {"band_gap_eV": 0.0}, "measured": ["Measured: band gap 0 eV (a metal, no gap)."], "ground_state": {"method": "r²SCAN", "program": "dft", "energy_above_hull_meV_per_atom": 0, "band_gap_eV": 0.0, "magnetic_order": "none"}, "run_times": {"this_property": ["HSE06 single point with band energies (64 atoms, 4 k-points, bands at 3 k-points): 9.2 min on 32 vCPUs (AMD EPYC).", "HSE06 single point (64 atoms, 4 k-points): 10 min on 32 vCPUs (Intel Xeon).", "Together these used 10 vCPU-hours."]}}